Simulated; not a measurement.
{"formula": "Ni2Pd9Ag", "space_group": "P4/mmm", "property": "magnetic ground state among collinear orders", "method": {"name": "r²SCAN", "program": "dft", "known_error": "On metals of V to Ni other than oxides and halides in our tests, it told rightly whether a magnet has a net moment or is an antiferromagnet in 82 of 96, made strong magnets' net moments 14% too large on average, and gave moments to 13 of 22 that have no magnetic order. Its competing phases and elements may have used any of our builds. Put on one zero, their energies agreed within 0.13 meV per atom in nine of ten, but about one magnetic run in fifty ended in another state."}, "notes": ["The moments are spins alone, and a site's is that within a sphere whose radius is about 0.4 of its atom's shortest bond.", "A label such as Pd1 counts that element's sites, in the structure's order.", "Moments that are too large can reverse the polarisation's sign, as they do in iron.", "In our tests r²SCAN made most magnetic metals' net moments too large, a few by over half. A weak moment can be several times too large, and even a large one may not be real."], "caution": "Some of these results are doubtful; see the notes after them.", "values": {"magnetic_order": "ferromagnetic", "kind_of_order_is_decided_in_this_method": false, "net_moment_μB_per_formula_unit": 4.66, "magnetisation_T": 0.31, "site_moments_μB": {"Ni": 1.2, "Pd1": 0.19, "Pd2": 0.34, "Pd3": 0.31, "Pd4": [0.29, 0.25]}, "spin_polarisation_at_fermi_level_percent": -45, "list_of_orders_from_another_structure_or_filling": [{"order": "spins opposed in none of the Ni–Ni pairs at 3.77 Å, 1/4 at 3.88 Å and none at 7.80 Å", "energy_meV_per_magnetic_atom": -33}, {"order": "parallel spins", "energy_meV_per_magnetic_atom": 0}, {"order": "spins opposed in none of the Ni–Ni pairs at 3.77 Å, none at 3.88 Å and all at 7.80 Å", "energy_meV_per_magnetic_atom": 7.1}, {"order": "spins opposed in all of the Ni–Ni pairs at 3.77 Å, half at 3.88 Å and all at 7.80 Å", "energy_meV_per_magnetic_atom": 24}]}, "structure": {"cell": {"a": 3.883, "c": 11.605}, "sites": [["Ni", "2g", 0, 0, 0.3357], ["Pd", "1c", 0.5, 0.5, 0], ["Pd", "2e", 0, 0.5, 0.5], ["Pd", "2h", 0.5, 0.5, 0.338], ["Pd", "4i", 0, 0.5, 0.1762], ["Ag", "1a", 0, 0, 0]], "relaxed_in": "r²SCAN", "starting_structure": "a calculated one from the Alexandria database"}, "ground_state": {"method": "r²SCAN", "program": "dft", "energy_above_hull_meV_per_atom": 31}, "notes_on_the_results": {"notes": ["Opposed spins lay about as low or lower in the rougher runs, and that order may not have been relaxed in the structure by which parallel spins then gained, so the kind of order isn't decided.", "By their coarse meshes of k-points, the list's energies can be several meV off.", "The polarisation is averaged over about 0.1 eV, and is negative since it favours the minority spin.", "This is the lowest state found from 15 collinear starts. The list's distances and energies, per Ni, are from rougher runs with fewer k-points, on the structure to which parallel spins first relaxed. With the two compared states relaxed and with the full k-points, the best other state of short period (spins opposed in all of the pairs at 3.77 Å, none at 3.88 Å and all at 7.80 Å) lies 42 meV per Ni higher. An order that turns over less often, as with two layers up and two down, or unevenly, as with one spin in four, lies closer to parallel spins, at +34 meV per Ni with the full k-points, but isn't counted as the best other state. The list leaves out further states, from +25 up.", "Parallel spins gain 72 meV per Ni by a distortion that changes the crystal's symmetry, to which an opposed order led.", "A distortion to a lower symmetry strains the crystal by up to 0.4% and shifts atoms by up to 0.02 Å, which is averaged out in the structure that is given.", "Another order, which lay 7.1 meV per Ni above parallel spins in the rougher runs, has no final run on this state's structure. So their lead may be smaller.", "The list is from before parallel spins gained 72 meV per Ni, so its differences hold much of that gain, and aren't couplings of the spins."]}}